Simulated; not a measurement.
{"formula": "TlInThCl6", "space_group": "P-31c", "property": "Bader charges", "method": {"name": "r²SCAN+rVV10, with Bader's analysis of the density", "program": "our DFT code", "known_error": "In our tests on over 100 crystals, our DFT code's and VASP's mean charges of an element differed by 0.01 e in the median, and by about 0.3 e at most, in perchlorates, where our DFT code's match a calculation with all the electrons."}, "notes": ["A Bader charge is not an oxidation state: in a salt it's usually smaller, and in an alloy it also counts how the atoms share the space.", "Our own script averages the atoms' charges, and gives any maximum of the density on a bond between two like atoms of a non-metal or metalloid to those atoms.", "The values leave out spin–orbit coupling.", "The remaining notes are on the crystal's structure and ground state.", "Without spin–orbit coupling, the gap in r²SCAN+rVV10 of a halide of Tl or Pb is typically about 10% too narrow.", "With spin–orbit coupling a gap in r²SCAN+rVV10 is usually too narrow, so it needn't be nearer the real one than the gap without."], "values": {"mean_charges_e": {"Tl": 0.8, "In": 0.83, "Th": 2.61, "Cl": -0.71}, "mean_basin_volumes_Å3": {"Tl": 33.3, "In": 32.5, "Th": 20.2, "Cl": 35.5}}, "structure": {"cell": {"a": 7.817, "c": 11.712}, "sites": [["Tl", "2b", 0, 0, 0], ["In", "2c", "1/3", "2/3", 0.25], ["Th", "2d", "2/3", "1/3", 0.25], ["Cl", "12i", 0.0441, 0.382, 0.6231]], "relaxed_in": "r²SCAN+rVV10", "starting_structure": "a calculated one from the Alexandria database"}, "ground_state": {"method": "r²SCAN+rVV10", "program": "our DFT code", "energy_above_hull_meV_per_atom": 86, "magnetic_order": "none"}, "notes_on_the_results": {"notes": ["The basins leave out 3% of the cell, where the density is under 0.001 electrons per bohr³."]}, "run_times": {"this_property": ["Our DFT code, r²SCAN+rVV10 single point with Bader charges (18 atoms, 81 k-points): 19 s on 16 vCPUs (Intel Xeon)."]}}